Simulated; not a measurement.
{"fragment": "Ir(CH3C(O)CC(CH3)O)(C2H4)2", "formula": "IrC9H14O2", "face": "Ir(111)", "about": "Part of a network of reactions for the thermal atomic layer deposition of Ir on itself. The slab was cut from the crystal at rev-vdW-DF2's lattice (a = 3.859 Å), and is 11.1 Å thick, with its lowest 67% of atoms held. In rev-vdW-DF2's tests of this slab with Cl, CO and an adatom, a finer k-mesh than the energies' moved an energy of adsorption by up to 0.02 eV (1.0%), a wider cell (where the site was the same) by 0.05 eV (2.3%), and more held layers by 0.06 eV (2.9%), where the percentages are of those energies' mean size.", "method": "Plane-wave PAW DFT. rev-vdW-DF2 made the structures and vibrations, from starts that learned potentials proposed, and r²SCAN+rVV10, optB88-vdW and RPBE are single points on those structures. optB88-vdW is close kin to rev-vdW-DF2, so their agreement shows little, and RPBE has no dispersion, so it binds large fragments too weakly. A star marks what is adsorbed. Each fragment is alone in its cell on a clean face, where a film that grows is crowded and rough. Energies are electronic, with no zero-point energy unless they say so. The slab is Ir150, with its lowest 100 atoms held, in a cell of 1.61 nm² by 30 Å, with a dipole correction. Its k-mesh is 2×2 shifted for structures and 3×3 shifted for energies, which are extrapolated from a Gaussian smearing of 0.2 eV. Each energy had a search for lower electronic states. rev-vdW-DF2's also tested for a magnet, and the other methods have spin only where it found one. Free molecules and solids were relaxed in rev-vdW-DF2 too, in cells and meshes of their own, and each method has one cutoff for them and the slab. Atoms count as bonded within 1.22 times the sum of their covalent radii plus 0.1 Å, and hollows of different stacking aren't told apart. Wavenumbers are with the slab held still, so by the reduced mass the stretch of a bond to one of its atoms is too low, by up to about half where that atom is much the lighter.", "search": "The learned potential PET-MAD relaxed 112 starts, which were made by docking it at random sites. It then tried 96 changes to the lowest. Another learned potential relaxed 144 more starts. DFT relaxed 5 of the proposed structures. Its state came from none of those searches' starts, but from a second search or a saddle's descent.", "known_errors": ["Against 9 binding energies of H, O and small molecules on Ru, Rh and Ir, derived from measurements, the mean absolute error was 0.33 eV (29% of the mean size) in rev-vdW-DF2, 0.49 (43%) in r²SCAN+rVV10, 0.33 (29%) in optB88-vdW and 0.29 (25%) in RPBE. In rev-vdW-DF2, all of them were too strong. RPBE's error is mostly that of NH₃ and two alkanes, which it binds too weakly or not at all. In rev-vdW-DF2, 7 differences between them of over 0.2 eV (0.61 on average) were 25% off, and 100% had the right sign. So rev-vdW-DF2 missed our pass mark (0.2 eV and 25%, with differences under 50% off and 85% right in sign). Trends between faces are barely tested. No measured case had a halogen, a precursor or a large ligand, or was on Mo or a compound.", "In all 26 whole reactions that were checked against tabulated enthalpies (of metal halides, carbonyls and RuO₄), all four methods put the way from the gaseous precursor to the film too far uphill, by a mean 1.6 to 1.9 eV a molecule (47% to 57% of the mean size). Their spread doesn't show this error, and how it's shared among the steps is unknown.", "A random 75 early fragments were searched again, about three times as hard and from another seed. In rev-vdW-DF2 that found a state over 0.1 eV lower (3% of a mean formation energy) in 6 of them, by at most 0.8 eV. The larger ones among them had had about 50 to 65 starts on PET-MAD, where later ones have 112."], "first_starts_that_became_something_else_on_PET-MAD": {"IrH(CH3C(O)CC(CH3)O)(CH2CH)(C2H4)*": 10, "Ir(CH3C(O)CC(CH3)O)(CH2CH)(C2H4)* + H*": 4, "Ir(C2H4)2* + CH3C(O)CC(CH3)O*": 3, "Ir(CH3C(O)CC(CH3)O)(C2H4)* + C2H4*": 1, "others": 1}, "formation_energy_eV": {"reaction": "Ir(solid) + 9 CH4(g) + 2 H2O(g) → Ir(CH3C(O)CC(CH3)O)(C2H4)2* + 13 H2(g)", "rev-vdW-DF2": 7.92, "r²SCAN+rVV10": 8.49, "optB88-vdW": 7.71, "RPBE": 11.71, "range": "4.00 eV, 45% of their mean size (0.78 eV without RPBE)", "signs": "agree"}, "in_rev-vdW-DF2": {"bonded": "Ir to 3 Ir; C to 1 Ir (×2); O to 1 Ir (×2)", "bonds_to_the_slab_Å": {"Ir1–Ir(s)": [2.51, 2.63, 2.93], "C8–Ir(s)": [2.13], "O19–Ir(s)": [2.06], "C20–Ir(s)": [2.09], "O26–Ir(s)": [2.08]}, "own_bonds_Å": {"Ir1–C2": 2.14, "Ir1–C5": 2.15, "C2–C5": 1.42, "Ir1–C11": 2.11, "C8–C11": 1.52, "C14–C18": 1.51, "C18–O19": 1.28, "Ir1–C20": 2.19, "C18–C20": 1.47, "C20–C21": 1.46, "C21–C22": 1.51, "C21–O26": 1.27}, "bader_charge_e": -0.44, "bader_charges_e": {"Ir1": 0.36, "C2": -0.08, "C5": -0.12, "C8": -0.1, "C11": -0.09, "C14": 0.03, "C18": 0.74, "O19": -1.04, "C20": -0.23, "C21": 0.79, "C22": 0.02, "O26": -1.05}, "work_function_eV": {"clean": 5.75, "with_it": 4.44}, "d_band_centre_of_the_bonded_atoms_when_clean_eV": -2.13, "largest_move_of_a_slab_atom_Å": 0.18, "wavenumbers_cm-1": "52 61 74 104 112 120 127 139 156 165 173 183 207 244 256 273 274 296 313 331 366 403 434 488 503 511 515 590 633 642 651 729 773 801 819 867 939 946 965 973 977 988 992 995 1003 1011 1119 1183 1185 1198 1224 1254 1335 1345 1360 1375 1383 1397 1409 1415 1419 1442 1458 1464 2862 2904 2930 2948 2955 2977 2996 3014 3015 3030 3064 3080 3085 3104", "poses_and_their_eV_above_it_on_the_structures_mesh": [["Ir to 3 Ir; C to 1 Ir (×2); O to 1 Ir (×2)", 0.0], ["Ir to 3 Ir; C to 1 Ir; H to 1 Ir; C to 2 Ir; O to 1 Ir", 0.18], ["Ir to 3 Ir; C to 1 Ir; O to 1 Ir (×2); C to 2 Ir", 0.18], ["Ir to 3 Ir; C to 1 Ir (×3); O to 1 Ir (×2)", 0.3]], "structure_Å": "Ir1 0.00 0.00 2.17; C2 1.54 1.00 3.27; H3 2.36 0.34 3.56; H4 1.86 1.90 2.73; C5 0.34 1.02 4.02; H6 -0.23 1.96 4.09; H7 0.23 0.36 4.89; C8 2.35 -2.03 2.27; H9 3.14 -1.35 2.62; H10 2.64 -3.06 2.56; C11 1.01 -1.70 2.91; H12 1.15 -1.53 3.99; H13 0.29 -2.54 2.78; C14 -2.45 -1.31 4.27; H15 -1.81 -0.65 4.86; H16 -2.11 -2.35 4.39; H17 -3.48 -1.26 4.67; C18 -2.45 -1.00 2.80; O19 -2.80 -2.02 2.10; C20 -2.17 0.30 2.18; C21 -2.67 1.52 2.80; C22 -3.08 1.66 4.25; H23 -3.32 2.71 4.44; H24 -2.30 1.33 4.95; H25 -3.98 1.05 4.44; O26 -2.89 2.58 2.14; Ir(s) -0.21 -1.99 0.03; Ir(s) -1.66 0.36 0.16; Ir(s) 1.20 0.38 -0.01; Ir(s) 2.50 -2.02 0.14; Ir(s) -2.98 -2.03 0.05; Ir(s) -2.95 2.74 0.06"}, "doubts": ["Some of these results are doubtful; see the notes after them."], "notes_on_the_results": {"doubts": ["In DFT 1 of its 5 starts didn't stay whole, and the lowest of those became Ir(C2H4)2* + CH3C(O)CC(CH3)O*, so this minimum may be a high and short-lived one, whose energy is no guide to how strongly the face binds it."]}, "run_times": ["a search for a fragment's poses with the learned potential PET-MAD (176 atoms): 2,394 s on 16 vCPUs (AMD EPYC).", "relaxations with a learned potential, and not DFT (176 atoms): 40 s on one shared H100.", "rev-vdW-DF2 relaxation of a slab, 6 runs (150 to 176 atoms): 177 to 1,533 s each on 16 vCPUs (AMD EPYC).", "a run of the DFT code that needed more memory, 2 runs (150 to 176 atoms): 244 to 260 s each on 16 vCPUs (AMD EPYC).", "rev-vdW-DF2 single point on a slab, with a search for lower electronic states, 2 runs (150 to 176 atoms): 804 to 962 s each on 32 vCPUs (AMD EPYC).", "r²SCAN+rVV10 single point on a slab, with a search for lower electronic states, 2 runs (150 to 176 atoms): 475 to 1,523 s each on 16 vCPUs (AMD EPYC, AMD EPYC 9755).", "optB88-vdW single point on a slab, with a search for lower electronic states, 2 runs (150 to 176 atoms): 189 to 445 s each on 16 vCPUs (AMD EPYC, AMD EPYC 9755).", "RPBE single point on a slab, with a search for lower electronic states, 2 runs (150 to 176 atoms): 123 to 437 s each on 16 vCPUs (AMD EPYC, AMD EPYC 9755).", "rev-vdW-DF2 single point on a slab, with a search for lower electronic states (150 atoms): 111 s on 16 vCPUs (AMD EPYC).", "rev-vdW-DF2 force constants of an adsorbate by finite differences in the DFT code, 5 runs (176 atoms): 3,619 to 5,148 s each on 16 vCPUs (AMD EPYC 9755)."]}